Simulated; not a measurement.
{"formula": "Sr2ScReO6", "space_group": "P2_1/c", "property": "magnetic ground state among collinear orders", "method": {"name": "r²SCAN", "program": "dft", "known_error": "On insulators without a U in our tests, it told rightly whether a magnet has a net moment or is an antiferromagnet in 124 of 135, missed measured ordered moments by 0.4 μB on average, and gave an order to 9 of 22 that really have none. Its competing phases and elements may have used any of our builds. Put on one zero, their energies agreed within 0.13 meV per atom in nine of ten, but about one magnetic run in fifty ended in another state."}, "notes": ["The moments are spins alone, and a site's is that within a sphere whose radius is about 0.4 of its atom's shortest bond. That holds only a third to three quarters of a 4d or 5d ion's spin.", "A label such as O1 counts that element's sites, in the structure's order.", "The values with spin–orbit coupling rest on a further run, with no atom moved and the spins started along c. All the others leave it out.", "The magnetic orders were compared without spin–orbit coupling, which is strong on Re, and can change which is lowest."], "caution": "Some of these results are doubtful; see the notes after them.", "structure": {"cell": {"a": 5.703, "b": 5.668, "c": 9.771, "beta": 125.72}, "sites": [["Sr", "4e", 0.2457, 0.0107, 0.7501], ["Sc", "2a", 0, 0, 0], ["Re", "2d", 0.5, 0, 0.5], ["O", "4e", 0.2113, 0.2326, 0.4706], ["O", "4e", 0.3136, 0.0027, 0.2596], ["O", "4e", 0.2453, 0.7456, 0.4721]], "relaxed_in": "r²SCAN", "starting_structure": "a calculated one from the Open Quantum Materials Database"}, "values": {"magnetic_order": "antiferromagnetic", "kind_of_order_is_decided_in_this_method": true, "net_moment_μB_per_formula_unit": 0.0, "site_moments_μB": {"Re": [0.84, -0.84, 0.8, -0.8], "O1": [0.06, -0.06], "O3": [0.04, -0.04]}, "with_spin_orbit": {"sizes_of_spin_moments_μB": {"Re": 0.8}}, "without_it_on_the_same_k_points": {"sizes_of_spin_moments_μB": {"Re": 0.82}}, "list_of_orders": [{"order": "spins opposed in 2/5 of the Re–Re pairs at 5.65 Å and all at 5.69 Å", "energy_meV_per_magnetic_atom": -2.7}, {"order": "the ground state's order (spins opposed in 3/5 of the Re–Re pairs at 5.65 Å and half at 5.69 Å)", "energy_meV_per_magnetic_atom": -0.2}, {"order": "parallel spins", "energy_meV_per_magnetic_atom": 0}, {"order": "spins opposed in 3/5 of the Re–Re pairs at 5.65 Å and none at 5.69 Å", "energy_meV_per_magnetic_atom": 9.2}]}, "ground_state": {"method": "r²SCAN", "program": "dft", "energy_above_hull_meV_per_atom": 0}, "notes_on_the_results": {"notes": ["By their coarse meshes of k-points, the list's energies can be several meV off.", "Spins are opposed in half of the Re–Re pairs at 5.65 Å and in all at 5.67 Å. The spins form (120) layers 2.4 Å apart, two up and two down.", "This is the lowest state found from ten collinear starts. The list's distances and energies, per Re, are from rougher runs with fewer k-points, on the structure relaxed from parallel spins. With the two compared states relaxed and with the full k-points, this state lies 15.0 meV per Re below parallel spins. The order that is lowest in the list has no final run to set against this one, so the pattern of the opposed spins is in doubt. The list leaves out further states, from +11.2 up.", "In its magnetic order, a distortion shifts atoms by up to 0.01 Å, which is averaged out in the structure that is given.", "The ground state's band edges weren't searched for again with spin–orbit coupling, so its gap with that may be too wide.", "Without a U, the gap in r²SCAN of a compound with moments on an open d shell can be several times too narrow."]}}